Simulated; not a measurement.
{"formula": "Sr2GaGeAs", "space_group": "P2_1/m", "property": "plasma frequency and Fermi velocity", "method": {"name": "r²SCAN+rVV10", "program": "The DFT code and BoltzTraP2 26.3.1", "known_error": "In our tests on 28 metals, its plasma frequencies missed the measured ones by 13% in the median and were mostly too high, most of all in the magnets Fe and FeSn, at 1.7 and 2.6 times the measured."}, "caution": "Some of these results are doubtful; see the notes after them.", "structure": {"cell": {"a": 7.561, "b": 4.265, "c": 9.433, "beta": 107.35}, "sites": [["Sr", "2e", 0.185, 0.25, 0.4066], ["Sr", "2e", 0.2354, 0.25, 0.9636], ["Ga", "2e", 0.4981, 0.25, 0.7321], ["Ge", "2e", 0.688, 0.25, 0.3013], ["As", "2e", 0.8257, 0.25, 0.8232]], "relaxed_in": "r²SCAN+rVV10", "starting_structure": "a calculated one from the Alexandria database"}, "values": {"plasma_frequency_eV": null, "rms_fermi_velocity_1e5_m_per_s": null, "resistivity_times_mean_free_path_1e-16_ohm_m2": null}, "ground_state": {"method": "r²SCAN+rVV10", "program": "dft", "energy_above_hull_meV_per_atom": 88, "magnetic_order": "none"}, "notes_on_the_results": {"notes": ["BoltzTraP2 interpolated the bands from 1408 irreducible k-points. The sums over the Fermi surface are at 300 K, without spin–orbit coupling. The plasma frequency is Drude's, unscreened. All electrons are taken to have one mean free path λ, which isn't calculated. Correlations that make electrons heavier are left out. The figures below failed a check, so they are only a guide, and aren't given as values.", "The plasma frequency is 0.36 eV along b, 0.16 at 16° from [101] and 0.13 at 3° from [10−1], with a root mean square of 0.24. The root-mean-square velocity is 2.38 × 10⁵ m/s. On their own k-mesh, these sums have 0.011 states per eV and atom at the Fermi level.", "The resistivity times λ is 1200 × 10⁻¹⁶ Ω m² along b, 3600 at 22° from [101] and 5700 at 9° from [10−1], with a harmonic mean of 2300. A product of over 999 isn't given as a value, since it is only rough, and the k-mesh's noise can make it far too low.", "With under 0.02 states per eV and atom at the Fermi level the sums are unsure, since the k-meshes may miss or misjudge such small pockets of carriers. The valence and conduction bands overlap by next to nothing, if at all, so the number of carriers depends strongly on the temperature.", "A plasma frequency under 0.2 eV may be mostly the k-mesh's noise.", "The remaining notes are on the crystal's structure and ground state.", "The ground state's bands, in r²SCAN+rVV10, touch or overlap only slightly, and that functional can close a real gap."]}, "run_times": {"this_property": ["r²SCAN+rVV10 single point with band energies, 7 runs (10 atoms, 80 k-points): from 9 s (bands at 80 k-points) to 44 s (bands at 1,408 k-points) on 16 vCPUs (AMD EPYC), summing to 2.2 min.", "BoltzTraP2, band interpolation and Boltzmann transport, 4 runs (10 atoms, 3 bands): from 2 s (80 irreducible k-points) to 8 s (1,408 irreducible k-points) on 4 vCPUs (AMD EPYC), summing to 16 s.", "Together these used 37 vCPU-minutes."]}}